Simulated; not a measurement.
{"formula": "Zr5Sb", "space_group": "C2/m", "property": "Mössbauer parameters", "of": {"nucleus": "121Sb"}, "method": {"name": "r²SCAN", "program": "dft", "known_error": "In our tests its isomer shifts missed 16 measured ones by 0.5 mm/s on average, and its quadrupole couplings missed 83 measured ones of various elements, three of them Sb's, by 10% in the median."}, "notes": ["The parameters are for atoms at rest. Velocities are for the γ ray of 37.13 keV. The coupling is eQVzz, for the ground level's tabulated quadrupole moment Q of −543 mb (Stone, IAEA, INDC(NDS)-0833, 2021).", "The isomer shift is against InSb, from the density at the nucleus by a straight line that is fitted to the measured shifts of 16 sites. In our tests that line put InSb itself at +0.47 mm/s, and not at zero. How well it ranks similar crystals hasn't been tested.", "Spin–orbit coupling is left out, which can move the gradients at and beside Sb. In our tests it moved some heavy elements' by next to nothing, and Bi's in Bi₂Se₃ by over half."], "values": {"sites": {"Sb": {"isomer_shift_mm_per_s": 2.31, "quadrupole_coupling_mm_per_s": 2.22, "Vzz_1e21_V_per_m2": -5.07, "asymmetry": 0.33, "Vzz_axis": "along b"}}}, "structure": {"cell": {"a": 10.484, "b": 4.117, "c": 6.641, "beta": 107.69}, "sites": [["Zr", "2a", 0, 0, 0], ["Zr", "4i", 0.3313, 0, 0.6642], ["Zr", "4i", 0.3344, 0, 0.1642], ["Sb", "2c", 0, 0, 0.5]], "relaxed_in": "r²SCAN", "starting_structure": "a calculated one from the Alexandria database"}, "ground_state": {"method": "r²SCAN", "program": "dft", "energy_above_hull_meV_per_atom": 92, "magnetic_order": "none"}, "notes_on_the_results": {"notes": ["By Löwdin's projections, Sb's valence shell holds 1.50 s and 3.76 p electrons, of which the p orbital along the axis of Vzz holds 1.28 electrons, and the two across it 1.24 each on average. These counts move charge from anions to cations, so they compare only between sites with like neighbours, and to about 0.03 electron. In our tests an imbalance of under 0.2 electron followed the gradient poorly. In a few test crystals an s electron was worth about −19 mm/s of shift, and a p electron +1."]}, "run_times": {"this_property": ["r²SCAN single point with electric field gradients, 2 runs (6 atoms): 24 s (1,536 k-points) and 32 s (3,240 k-points) on 16 vCPUs (Intel Xeon).", "r²SCAN single point (6 atoms, 672 k-points): 38 s on 4 vCPUs (Intel Xeon).", "Together these used 17 vCPU-minutes."]}}